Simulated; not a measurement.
{"formula": "La4Cu6MnS10", "space_group": "P-1", "property": "Bader charges", "method": {"name": "r²SCAN, with Bader's analysis of the density", "program": "our DFT code", "known_error": "In our tests on over 100 crystals, our DFT code's and VASP's mean charges of an element differed by 0.01 e in the median, and by about 0.3 e at most, in perchlorates, where our DFT code's match a calculation with all the electrons."}, "notes": ["Sites are numbered by element in the order of the structure's list, and are given only where an element's atoms differ by 0.05 e or more.", "A Bader charge is not an oxidation state: in a salt it's usually smaller, and in an alloy it also counts how the atoms share the space.", "Our own script averages the atoms' charges, and gives any maximum of the density on a bond between two like atoms of a non-metal or metalloid to those atoms.", "The remaining notes are on the crystal's structure and ground state.", "r²SCAN can choose the wrong magnetic order, or give one to a crystal that really has none."], "caution": "The crystal's structure or ground state is in some doubt; see the notes after the results.", "structure": {"cell": {"a": 6.604, "b": 7.301, "c": 8.822, "alpha": 83.56, "beta": 74.3, "gamma": 89.86}, "sites": [["La", "2i", 0.2234, 0.426, 0.6722], ["La", "2i", 0.4421, 0.0899, 0.2523], ["Cu", "2i", 0.057, 0.8391, 0.5492], ["Cu", "2i", 0.1671, 0.4041, 0.0734], ["Cu", "2i", 0.2764, 0.7039, 0.1543], ["Mn", "1a", 0, 0, 0], ["S", "2i", 0.0293, 0.9142, 0.283], ["S", "2i", 0.1802, 0.4069, 0.3315], ["S", "2i", 0.1804, 0.6924, 0.9187], ["S", "2i", 0.372, 0.2056, 0.9258], ["S", "2i", 0.41, 0.7707, 0.4997]], "relaxed_in": "r²SCAN", "starting_structure": "a measured one from the Crystallography Open Database"}, "values": {"mean_charges_e": {"La": 1.89, "Cu": 0.46, "Mn": 1.26, "S": -1.16}, "charges_of_unlike_sites_e": {"S1": -1.14, "S2": -1.13, "S3": -1.13, "S4": -1.18, "S5": -1.22}, "mean_basin_volumes_Å3": {"La": 20.3, "Cu": 12.7, "Mn": 11.9, "S": 23.7}}, "ground_state": {"method": "r²SCAN", "program": "our DFT code", "energy_above_hull_meV_per_atom": 6, "magnetic_order": "antiferromagnetic"}, "notes_on_the_results": {"notes": ["The remaining notes are on the crystal's structure and ground state.", "Without a U, the gap in r²SCAN of a compound with moments on an open d shell can be several times too narrow."]}, "run_times": {"this_property": ["Our DFT code, r²SCAN single point with Bader charges (42 atoms, 48 k-points, spin-polarised): 1.8 min on 16 vCPUs (AMD EPYC)."]}}